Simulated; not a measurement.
{"material": "amorphous As₄₅Ge₂₅Se₃₀", "nominal_atomic_percent": {"As": 45.0, "Ge": 25.0, "Se": 30.0}, "how_its_cells_were_made": "A learned potential (a NEP) cooled 6 melts of about 99 atoms (starting temperature 1200 K) at 0.7 K/ps, under 0.3 GPa, and another, PET-MAD, annealed them. VASP, in r²SCAN+rVV10 without spin, then relaxed each glass's atoms and volume at 0 K. The melts were cooled under a load, which was chosen to bring six trial glasses near their measured densities. So fast a quench leaves more disorder than a real glass has, and the composition may really crystallise or unmix.", "cell": "Number 6 of 6. One cell's values scatter about the glass's.", "atoms_in_the_cell": {"As": 44, "Ge": 25, "Se": 30}, "structure": {"method": "A learned potential's quench, last relaxed in r²SCAN+rVV10 by our DFT code.", "cubic_cell_side_angstrom": 13.873, "positions_angstrom": {"As": [[2.02, 8.39, 4.2], [7.75, 1.1, 6.03], [6.57, 10.88, 1.65], [11.35, 7.17, 12.0], [9.03, 7.7, 0.17], [3.09, 11.01, 0.51], [10.37, 8.49, 3.73], [6.48, 6.11, 7.19], [4.11, 12.94, 13.26], [12.02, 9.0, 9.07], [4.09, 7.23, 1.43], [2.88, 8.96, 6.48], [10.63, 10.53, 2.36], [11.99, 13.41, 5.81], [8.64, 7.09, 9.97], [6.07, 2.87, 5.44], [6.96, 8.17, 8.49], [10.15, 8.95, 10.71], [8.47, 3.2, 9.15], [3.32, 2.01, 11.38], [1.93, 0.12, 10.57], [4.83, 7.34, 3.87], [6.46, 4.66, 9.17], [8.11, 9.0, 4.56], [2.58, 2.79, 13.62], [7.31, 0.68, 2.53], [12.66, 13.5, 9.14], [5.67, 5.4, 1.05], [13.75, 3.24, 9.78], [6.41, 13.37, 4.62], [5.18, 2.04, 2.48], [11.78, 9.51, 5.46], [6.71, 10.49, 10.32], [1.25, 10.86, 6.38], [0.7, 1.15, 8.69], [10.9, 7.97, 7.13], [6.44, 12.87, 0.19], [0.99, 8.03, 13.43], [8.92, 2.03, 4.04], [12.83, 6.85, 10.04], [12.5, 8.53, 13.78], [4.46, 1.13, 4.66], [9.19, 12.06, 3.66], [13.84, 1.49, 2.35]], "Ge": [[1.1, 7.6, 11.02], [3.49, 0.86, 1.03], [5.08, 12.07, 7.0], [7.16, 1.43, 10.26], [8.03, 3.73, 12.83], [13.69, 5.0, 4.04], [4.97, 9.42, 0.47], [8.69, 9.03, 6.98], [2.23, 3.82, 10.1], [11.24, 3.11, 5.56], [7.59, 12.05, 12.04], [7.35, 6.69, 4.11], [3.42, 6.22, 7.2], [7.93, 6.11, 1.73], [0.29, 1.95, 13.85], [0.05, 5.37, 0.32], [13.76, 7.31, 5.09], [8.75, 10.04, 0.88], [1.53, 10.31, 12.62], [10.38, 11.55, 5.75], [13.49, 4.41, 7.65], [7.5, 7.44, 12.15], [0.09, 0.12, 12.21], [10.6, 0.21, 3.82], [5.31, 3.03, 7.77]], "Se": [[0.04, 3.08, 5.68], [8.36, 5.33, 5.84], [11.86, 0.57, 11.19], [2.68, 12.69, 6.84], [6.19, 5.4, 12.53], [1.33, 4.48, 2.28], [1.81, 13.76, 2.44], [8.6, 13.48, 10.41], [1.26, 10.69, 3.95], [5.52, 8.82, 11.95], [11.19, 4.69, 7.54], [9.64, 11.38, 13.03], [8.83, 11.35, 7.57], [2.93, 6.01, 10.75], [2.06, 9.72, 10.33], [9.03, 4.04, 1.06], [3.0, 3.6, 7.72], [3.56, 5.52, 4.77], [0.79, 6.56, 7.34], [4.99, 9.9, 5.9], [4.88, 11.67, 9.6], [12.45, 3.52, 13.45], [11.12, 0.78, 7.66], [12.25, 6.76, 1.52], [6.53, 1.93, 12.54], [9.65, 3.86, 11.12], [5.3, 0.93, 8.87], [13.54, 11.75, 12.94], [11.43, 4.46, 3.5], [11.94, 0.03, 1.86]]}}, "density": {"method": "The volume that VASP's r²SCAN+rVV10 gave after the learned potential's quench.", "known_error": "It was about 4% under the measured density in 32 chalcogenide glasses and films.", "g_per_cm3": 4.65}, "thermal_conductivity": {"method": "Calculated by the harmonic theory of Allen and Feldman, in r²SCAN+rVV10 without spin, by our plane-wave PAW DFT code. That relaxed the cell's atoms again at its volume, to 0.003 eV/Å, and found its force constants by perturbation theory, at 300 eV and Γ. They were interpolated to 4×4×4 wavevectors, with the long-ranged forces of the Born charges. A mode's diffusivity sums its couplings to the others by the heat flux, and we gave that sum's delta function a Gaussian's standard deviation of 0.46 meV, which is four spacings of the lower half of the modes. The modes have Bose–Einstein statistics, and the structure is frozen at every temperature. Anharmonicity, the long free paths of sound waves, any electrons' heat and a film's interfaces are left out.", "known_error": "It usually reads low, and it failed its check on changes. For about 35 chalcogenide glasses and films at room temperature, it gave a median of about 0.75 of the measured value, and 0.6 to 1.15 for eight in ten. Most bulk selenides read about 0.7, as did Ge₂Sb₂Te₅, the best-measured film, while one laboratory's films and two Te-rich glasses mostly read high. It followed the changes among bulk Ge–Ga–Se glasses, but among like tellurides it did worse than assuming none. Other temperatures are unchecked, and many such glasses soften or crystallise below 600 K.", "at_300_k_w_per_m_k": 0.181, "along_x_y_and_z_at_300_k_w_per_m_k": [0.147, 0.183, 0.214], "by_temperature_w_per_m_k": {"100 K": 0.161, "150 K": 0.172, "200 K": 0.177, "250 K": 0.18, "300 K": 0.181, "400 K": 0.183, "500 K": 0.184, "600 K": 0.184}}, "dielectric_response": {"method": "Perturbation theory in r²SCAN+rVV10 by our DFT code, on one shifted k-point, with the ions' part from the harmonic modes at Γ. One soft mode can dominate that part in a cell.", "known_error": "These weren't checked against measurements, and defect levels in a quenched cell's gap can inflate them. In 99 chalcogenide cells the electronic constant was a median 6% above that of a method in VASP, and the static one 9%. In this cell, the program warned that the k-points may be too few for this response.", "electronic_dielectric_constant": 11.4, "static_dielectric_constant": 16.1, "mean_born_charges_e": {"As": 0.08, "Ge": 1.95, "Se": -1.75}}, "run_times": ["r²SCAN+rVV10 relaxation, perturbation theory with a field and Allen–Feldman sums in our DFT code (99 atoms): 1,168 s on 16 vCPUs (AMD EPYC)."]}